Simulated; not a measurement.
{"series": "Hg on In in InP", "what_changes": "the dopant's concentration, and with it the shape of its ordered array", "about": "These values are gathered from the members' own records, and the series may have further members that aren't given here. A pair of members is compared in the methods that have both. The methods disagree on it if two put it in opposite orders, each by more than any stated margin, and it's otherwise too close to tell if one is within that margin. Signs are counted likewise. A percentage is null where the mean size is within the margin. Agreement between methods doesn't show that they're right.", "quantities": [{"quantity": "free electrons for each dopant, with holes negative", "methods_and_checks": ["Plane-wave PAW calculations in VASP 6.6.1 (our patched build) of ordered supercells with the undoped lattice, on r²SCAN's structures (with rVV10 in a layered host), with no spin–orbit coupling. Our own script unfolds their bands onto the host's."], "members": [{"member": "1.56% of the In sites (3.1×10²⁰ cm⁻³)", "r²SCAN": -1.0, "TASK": -1.0, "LAK": -1.0}, {"member": "3.12% of the In sites (6.1×10²⁰ cm⁻³)", "HSE06": -1.0, "r²SCAN": -1.0, "TASK": -1.0, "LAK": -1.0}, {"member": "6.25% of the In sites (1.2×10²¹ cm⁻³)", "HSE06": -1.0, "r²SCAN": -1.0, "TASK": -1.0, "LAK": -1.0}], "agreement": {"margin": 0.15, "all methods": {"on_each_member's_sign": {"agree": 3, "disagree": 0}, "on_each_pair's_order": {"agree": 0, "disagree": 0, "too_close_to_tell": 3}}, "TASK against r²SCAN": {"on_each_member's_sign": {"agree": 3, "disagree": 0}, "on_each_pair's_order": {"agree": 0, "disagree": 0, "too_close_to_tell": 3}, "mean_difference": 0.0, "mean_absolute_difference_as_percent_of_the_mean_size": 0.0, "mean_absolute_difference_in_changes_between_members_as_percent_of_their_mean_size": null}, "LAK against r²SCAN": {"on_each_member's_sign": {"agree": 3, "disagree": 0}, "on_each_pair's_order": {"agree": 0, "disagree": 0, "too_close_to_tell": 3}, "mean_difference": 0.0, "mean_absolute_difference_as_percent_of_the_mean_size": 0.0, "mean_absolute_difference_in_changes_between_members_as_percent_of_their_mean_size": null}, "HSE06 against r²SCAN": {"on_each_member's_sign": {"agree": 2, "disagree": 0}, "on_each_pair's_order": {"agree": 0, "disagree": 0, "too_close_to_tell": 1}, "mean_difference": 0.0, "mean_absolute_difference_as_percent_of_the_mean_size": 0.0, "mean_absolute_difference_in_changes_between_members_as_percent_of_their_mean_size": null}}}, {"quantity": "the change in the gap between the host's band edges, at the undoped lattice, in eV", "methods_and_checks": ["Plane-wave PAW calculations in VASP 6.6.1 (our patched build) of ordered supercells with the undoped lattice, on r²SCAN's structures (with rVV10 in a layered host), with no spin–orbit coupling. Our own script unfolds their bands onto the host's. None of these functionals has the carriers' dynamical screening, which narrows a real doped crystal's gap, and only the hybrid has part of their exchange. The gap's narrowing by carriers missed our check: for Si in β-Ga₂O₃ and Zn in GaAs, HSE06 gave only about 12% of that inferred from measurements, and the meta-GGAs about 5%. For 11 isovalent dopants in tetrahedral hosts and In₂O₃, HSE06's change of gap, with the lattice free, always had the measured sign, and a median error of 0.02 eV, or 18% (15 to 34% in the meta-GGAs). It missed our check on the differences between one host's dopants. The array's shape matters. For 147 dopants in two shapes of cell, scaled to one concentration, r²SCAN's change of gap differed by a median of 0.012 eV (28% of it), and for one in ten by over 0.04 eV, or more than its own size. The edges are the host's own, at Γ and at Γ, and each is the mean of any states that the dopant splits, at one k-point of the cell. Its own states, a split-off one or another valley may lie further into the gap."], "members": [{"member": "1.56% of the In sites (3.1×10²⁰ cm⁻³)", "r²SCAN": -0.062, "TASK": -0.072, "LAK": -0.075}, {"member": "3.12% of the In sites (6.1×10²⁰ cm⁻³)", "HSE06": -0.098, "r²SCAN": -0.081, "TASK": -0.096, "LAK": -0.099}, {"member": "6.25% of the In sites (1.2×10²¹ cm⁻³)", "HSE06": -0.145, "r²SCAN": -0.126, "TASK": -0.151, "LAK": -0.153}], "agreement": {"margin": 0.01, "all methods": {"on_each_member's_sign": {"agree": 3, "disagree": 0}, "on_each_pair's_order": {"agree": 3, "disagree": 0}}, "TASK against r²SCAN": {"on_each_member's_sign": {"agree": 3, "disagree": 0}, "on_each_pair's_order": {"agree": 3, "disagree": 0}, "mean_difference": -0.0167, "mean_absolute_difference_as_percent_of_the_mean_size": 18.6, "mean_absolute_difference_in_changes_between_members_as_percent_of_their_mean_size": 23.4}, "LAK against r²SCAN": {"on_each_member's_sign": {"agree": 3, "disagree": 0}, "on_each_pair's_order": {"agree": 3, "disagree": 0}, "mean_difference": -0.0193, "mean_absolute_difference_as_percent_of_the_mean_size": 21.6, "mean_absolute_difference_in_changes_between_members_as_percent_of_their_mean_size": 21.9}, "HSE06 against r²SCAN": {"on_each_member's_sign": {"agree": 2, "disagree": 0}, "on_each_pair's_order": {"agree": 1, "disagree": 0}, "mean_difference": -0.018, "mean_absolute_difference_as_percent_of_the_mean_size": 17.4, "mean_absolute_difference_in_changes_between_members_as_percent_of_their_mean_size": 4.4}}}, {"quantity": "the change in the gap once the lattice is free, in eV", "methods_and_checks": ["Plane-wave PAW calculations in VASP 6.6.1 (our patched build) of ordered supercells with the undoped lattice, on r²SCAN's structures (with rVV10 in a layered host), with no spin–orbit coupling. Our own script unfolds their bands onto the host's. None of these functionals has the carriers' dynamical screening, which narrows a real doped crystal's gap, and only the hybrid has part of their exchange. The gap's narrowing by carriers missed our check: for Si in β-Ga₂O₃ and Zn in GaAs, HSE06 gave only about 12% of that inferred from measurements, and the meta-GGAs about 5%. For 11 isovalent dopants in tetrahedral hosts and In₂O₃, HSE06's change of gap, with the lattice free, always had the measured sign, and a median error of 0.02 eV, or 18% (15 to 34% in the meta-GGAs). It missed our check on the differences between one host's dopants. The array's shape matters. For 147 dopants in two shapes of cell, scaled to one concentration, r²SCAN's change of gap differed by a median of 0.012 eV (28% of it), and for one in ten by over 0.04 eV, or more than its own size. The edges are the host's own, at Γ and at Γ, and each is the mean of any states that the dopant splits, at one k-point of the cell. Its own states, a split-off one or another valley may lie further into the gap. To that is added the undoped host's change of gap, in r²SCAN, under the strain that would free the doped cell."], "members": [{"member": "1.56% of the In sites (3.1×10²⁰ cm⁻³)", "r²SCAN": -0.059, "TASK": -0.07, "LAK": -0.073}, {"member": "3.12% of the In sites (6.1×10²⁰ cm⁻³)", "HSE06": -0.093, "r²SCAN": -0.076, "TASK": -0.091, "LAK": -0.094}, {"member": "6.25% of the In sites (1.2×10²¹ cm⁻³)", "HSE06": -0.133, "r²SCAN": -0.115, "TASK": -0.14, "LAK": -0.141}], "agreement": {"margin": 0.01, "all methods": {"on_each_member's_sign": {"agree": 3, "disagree": 0}, "on_each_pair's_order": {"agree": 3, "disagree": 0}}, "TASK against r²SCAN": {"on_each_member's_sign": {"agree": 3, "disagree": 0}, "on_each_pair's_order": {"agree": 3, "disagree": 0}, "mean_difference": -0.017, "mean_absolute_difference_as_percent_of_the_mean_size": 20.4, "mean_absolute_difference_in_changes_between_members_as_percent_of_their_mean_size": 25.0}, "LAK against r²SCAN": {"on_each_member's_sign": {"agree": 3, "disagree": 0}, "on_each_pair's_order": {"agree": 3, "disagree": 0}, "mean_difference": -0.0193, "mean_absolute_difference_as_percent_of_the_mean_size": 23.2, "mean_absolute_difference_in_changes_between_members_as_percent_of_their_mean_size": 21.4}, "HSE06 against r²SCAN": {"on_each_member's_sign": {"agree": 2, "disagree": 0}, "on_each_pair's_order": {"agree": 1, "disagree": 0}, "mean_difference": -0.0175, "mean_absolute_difference_as_percent_of_the_mean_size": 18.3, "mean_absolute_difference_in_changes_between_members_as_percent_of_their_mean_size": 2.6}}}, {"quantity": "the Fermi level's depth into the valence band, in eV", "methods_and_checks": ["Plane-wave PAW calculations in VASP 6.6.1 (our patched build) of ordered supercells with the undoped lattice, on r²SCAN's structures (with rVV10 in a layered host), with no spin–orbit coupling. Our own script unfolds their bands onto the host's. The rise of the absorption edge, or of the Fermi level over the valence edge, missed our check: for 10 donors in oxides and GaN, HSE06's was always above the measured one, by a median of 0.24 eV, or 82%, and the meta-GGAs' by 0.23 to 0.29 eV. It had the right order in 39 of the 41 pairs of one lab's samples that differ by over 0.05 eV. Between two shapes of cell, for 120 donors and acceptors in r²SCAN, the dopant's effect on the Fermi level differed by a median of 0.006 eV (2% of its depth), and for one in ten by over 0.04 eV (9%). Its effect on the mass differed by under 4% of the mass for nine in ten."], "members": [{"member": "1.56% of the In sites (3.1×10²⁰ cm⁻³)", "r²SCAN": 0.107, "TASK": 0.109, "LAK": 0.097}, {"member": "3.12% of the In sites (6.1×10²⁰ cm⁻³)", "HSE06": 0.173, "r²SCAN": 0.163, "TASK": 0.168, "LAK": 0.149}, {"member": "6.25% of the In sites (1.2×10²¹ cm⁻³)", "HSE06": 0.256, "r²SCAN": 0.241, "TASK": 0.249, "LAK": 0.22}], "agreement": {"margin": 0.03, "all methods": {"on_each_member's_sign": {"agree": 3, "disagree": 0}, "on_each_pair's_order": {"agree": 3, "disagree": 0}}, "TASK against r²SCAN": {"on_each_member's_sign": {"agree": 3, "disagree": 0}, "on_each_pair's_order": {"agree": 3, "disagree": 0}, "mean_difference": 0.005, "mean_absolute_difference_as_percent_of_the_mean_size": 2.9, "mean_absolute_difference_in_changes_between_members_as_percent_of_their_mean_size": 4.5}, "LAK against r²SCAN": {"on_each_member's_sign": {"agree": 3, "disagree": 0}, "on_each_pair's_order": {"agree": 3, "disagree": 0}, "mean_difference": -0.015, "mean_absolute_difference_as_percent_of_the_mean_size": 8.8, "mean_absolute_difference_in_changes_between_members_as_percent_of_their_mean_size": 8.2}, "HSE06 against r²SCAN": {"on_each_member's_sign": {"agree": 2, "disagree": 0}, "on_each_pair's_order": {"agree": 1, "disagree": 0}, "mean_difference": 0.0125, "mean_absolute_difference_as_percent_of_the_mean_size": 6.2, "mean_absolute_difference_in_changes_between_members_as_percent_of_their_mean_size": 6.4}}}, {"quantity": "the holes' optical mass, in free electron masses", "methods_and_checks": ["Plane-wave PAW calculations in VASP 6.6.1 (our patched build) of ordered supercells with the undoped lattice, on r²SCAN's structures (with rVV10 in a layered host), with no spin–orbit coupling. Our own script unfolds their bands onto the host's. The masses missed our check against measured plasma energies: for 10 pairs of host and dopant, HSE06's median error was 32%, and the meta-GGAs' 19 to 34%. In HSE06, Mo in In₂O₃ got no mass, and counts as a miss. P in Ge was within 1%, Sn in In₂O₃ about 10% too light, C in GaAs 45% too heavy, and Nb in SrTiO₃ 65% too light. Two labs' masses for Al in ZnO themselves differ by a factor of 1.8. Between two shapes of cell, for 120 donors and acceptors in r²SCAN, the dopant's effect on the Fermi level differed by a median of 0.006 eV (2% of its depth), and for one in ten by over 0.04 eV (9%). Its effect on the mass differed by under 4% of the mass for nine in ten."], "members": [{"member": "1.56% of the In sites (3.1×10²⁰ cm⁻³)", "r²SCAN": 0.516, "TASK": 0.512, "LAK": 0.578}, {"member": "3.12% of the In sites (6.1×10²⁰ cm⁻³)", "HSE06": 0.486, "r²SCAN": 0.506, "TASK": 0.494, "LAK": 0.55}, {"member": "6.25% of the In sites (1.2×10²¹ cm⁻³)", "HSE06": 0.505, "r²SCAN": 0.528, "TASK": 0.511, "LAK": 0.565}], "agreement": {"margin": 0.04, "all methods": {"on_each_member's_sign": {"agree": 3, "disagree": 0}, "on_each_pair's_order": {"agree": 0, "disagree": 0, "too_close_to_tell": 3}}, "TASK against r²SCAN": {"on_each_member's_sign": {"agree": 3, "disagree": 0}, "on_each_pair's_order": {"agree": 0, "disagree": 0, "too_close_to_tell": 3}, "mean_difference": -0.011, "mean_absolute_difference_as_percent_of_the_mean_size": 2.1, "mean_absolute_difference_in_changes_between_members_as_percent_of_their_mean_size": null}, "LAK against r²SCAN": {"on_each_member's_sign": {"agree": 3, "disagree": 0}, "on_each_pair's_order": {"agree": 0, "disagree": 0, "too_close_to_tell": 3}, "mean_difference": 0.0477, "mean_absolute_difference_as_percent_of_the_mean_size": 9.2, "mean_absolute_difference_in_changes_between_members_as_percent_of_their_mean_size": null}, "HSE06 against r²SCAN": {"on_each_member's_sign": {"agree": 2, "disagree": 0}, "on_each_pair's_order": {"agree": 0, "disagree": 0, "too_close_to_tell": 1}, "mean_difference": -0.0215, "mean_absolute_difference_as_percent_of_the_mean_size": 4.2, "mean_absolute_difference_in_changes_between_members_as_percent_of_their_mean_size": null}}}, {"quantity": "the holes' optical mass over that of the undoped host's rigid bands with as many, less one, in %", "methods_and_checks": ["Plane-wave PAW calculations in VASP 6.6.1 (our patched build) of ordered supercells with the undoped lattice, on r²SCAN's structures (with rVV10 in a layered host), with no spin–orbit coupling. Our own script unfolds their bands onto the host's. Between two shapes of cell, for 120 donors and acceptors in r²SCAN, the dopant's effect on the Fermi level differed by a median of 0.006 eV (2% of its depth), and for one in ten by over 0.04 eV (9%). Its effect on the mass differed by under 4% of the mass for nine in ten."], "members": [{"member": "1.56% of the In sites (3.1×10²⁰ cm⁻³)", "r²SCAN": 7.0, "TASK": 8.0, "LAK": 10.0}, {"member": "3.12% of the In sites (6.1×10²⁰ cm⁻³)", "HSE06": 0.0, "r²SCAN": 1.0, "TASK": 1.0, "LAK": 2.0}, {"member": "6.25% of the In sites (1.2×10²¹ cm⁻³)", "HSE06": -2.0, "r²SCAN": -1.0, "TASK": -1.0, "LAK": -1.0}], "agreement": {"margin": 8.0, "all methods": {"on_each_member's_sign": {"agree": 0, "disagree": 0, "too_close_to_tell": 3}, "on_each_pair's_order": {"agree": 0, "disagree": 0, "too_close_to_tell": 3}}, "TASK against r²SCAN": {"on_each_member's_sign": {"agree": 0, "disagree": 0, "too_close_to_tell": 3}, "on_each_pair's_order": {"agree": 0, "disagree": 0, "too_close_to_tell": 3}, "mean_difference": 0.333, "mean_absolute_difference_as_percent_of_the_mean_size": null, "mean_absolute_difference_in_changes_between_members_as_percent_of_their_mean_size": null}, "LAK against r²SCAN": {"on_each_member's_sign": {"agree": 0, "disagree": 0, "too_close_to_tell": 3}, "on_each_pair's_order": {"agree": 0, "disagree": 0, "too_close_to_tell": 3}, "mean_difference": 1.33, "mean_absolute_difference_as_percent_of_the_mean_size": null, "mean_absolute_difference_in_changes_between_members_as_percent_of_their_mean_size": null}, "HSE06 against r²SCAN": {"on_each_member's_sign": {"agree": 0, "disagree": 0, "too_close_to_tell": 2}, "on_each_pair's_order": {"agree": 0, "disagree": 0, "too_close_to_tell": 1}, "mean_difference": -1.0, "mean_absolute_difference_as_percent_of_the_mean_size": null, "mean_absolute_difference_in_changes_between_members_as_percent_of_their_mean_size": null}}}, {"quantity": "the rise of the vertical absorption edge with holes, at the undoped lattice, in eV", "methods_and_checks": ["Plane-wave PAW calculations in VASP 6.6.1 (our patched build) of ordered supercells with the undoped lattice, on r²SCAN's structures (with rVV10 in a layered host), with no spin–orbit coupling. Our own script unfolds their bands onto the host's. None of these functionals has the carriers' dynamical screening, which narrows a real doped crystal's gap, and only the hybrid has part of their exchange. The rise of the absorption edge, or of the Fermi level over the valence edge, missed our check: for 10 donors in oxides and GaN, HSE06's was always above the measured one, by a median of 0.24 eV, or 82%, and the meta-GGAs' by 0.23 to 0.29 eV. It had the right order in 39 of the 41 pairs of one lab's samples that differ by over 0.05 eV."], "members": [{"member": "1.56% of the In sites (3.1×10²⁰ cm⁻³)", "r²SCAN": 0.137, "TASK": 0.122, "LAK": 0.103}, {"member": "3.12% of the In sites (6.1×10²⁰ cm⁻³)", "HSE06": 0.219, "r²SCAN": 0.223, "TASK": 0.204, "LAK": 0.177}, {"member": "6.25% of the In sites (1.2×10²¹ cm⁻³)", "HSE06": 0.333, "r²SCAN": 0.332, "TASK": 0.3, "LAK": 0.263}], "agreement": {"margin": 0.03, "all methods": {"on_each_member's_sign": {"agree": 3, "disagree": 0}, "on_each_pair's_order": {"agree": 3, "disagree": 0}}, "TASK against r²SCAN": {"on_each_member's_sign": {"agree": 3, "disagree": 0}, "on_each_pair's_order": {"agree": 3, "disagree": 0}, "mean_difference": -0.022, "mean_absolute_difference_as_percent_of_the_mean_size": 9.5, "mean_absolute_difference_in_changes_between_members_as_percent_of_their_mean_size": 8.7}, "LAK against r²SCAN": {"on_each_member's_sign": {"agree": 3, "disagree": 0}, "on_each_pair's_order": {"agree": 3, "disagree": 0}, "mean_difference": -0.0497, "mean_absolute_difference_as_percent_of_the_mean_size": 21.5, "mean_absolute_difference_in_changes_between_members_as_percent_of_their_mean_size": 17.9}, "HSE06 against r²SCAN": {"on_each_member's_sign": {"agree": 2, "disagree": 0}, "on_each_pair's_order": {"agree": 1, "disagree": 0}, "mean_difference": -0.0015, "mean_absolute_difference_as_percent_of_the_mean_size": 0.9, "mean_absolute_difference_in_changes_between_members_as_percent_of_their_mean_size": 4.6}}}, {"quantity": "the lattice's mean linear strain over the dopants' density, in Å³", "methods_and_checks": ["r²SCAN in VASP 6.6.1 (our patched build): the stress of an ordered supercell, relaxed at the undoped lattice, over the host's stiffness. Against measured lattices, for 17 dopants in Si, Ge, diamond, GaAs, GaSb and two oxides, the median error in the strain over the dopants' density was 0.25 Å³, or 9%, with every sign right, which passed our check. In those oxides, Nb's in SrTiO₃ was 1% too large, and Sn's in In₂O₃ 37% too small. It has no layered host."], "members": [{"member": "1.56% of the In sites (3.1×10²⁰ cm⁻³)", "r²SCAN": -0.45}, {"member": "3.12% of the In sites (6.1×10²⁰ cm⁻³)", "r²SCAN": -0.46}, {"member": "6.25% of the In sites (1.2×10²¹ cm⁻³)", "r²SCAN": -0.52}]}]}